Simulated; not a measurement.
{"formula": "YRhAgIn", "space_group": "F-43m", "property": "orbital make-up of the electronic states", "method": {"name": "r²SCAN, with Löwdin's projections of the states", "program": "our DFT code", "known_error": "In our tests on 61 crystals, our DFT code and VASP agreed within 0.05 eV on a centre and 1 point on a share nine times in ten, but another choice of orbitals often changes a share by 10 to 60% of itself, and typically moves a centre by 0.1 eV, or by 0.3 for an early metal's d and 0.7 for a metal's p."}, "notes": ["Our DFT code projects the states on free atoms' orbitals, made orthogonal by Löwdin's method, and our own script averages over energy, so counts and shares are approximate.", "A shell's centre is the mean energy of the middle 80% of its filled states, over all its element's atoms, and its marks are the means around their 10% and 90% points. Its count includes its share of the bonds, so a formally empty shell has one too.", "Energies are from the Fermi level, and states are counted down to −12 eV, or −17 for Y 4d, In 5s and In 5p. A shell may have gaps between its marks, so its centre is a mean and needn't be a level. Weight in a distant band can pull a mark far out, and the centre too.", "Densities of states are of both spins, and are converged to about 5%, except beside narrow peaks and in dips. Those at the Fermi level are averaged over about 0.1 eV, so beside a steep edge they take in its tail.", "The rest of the states lies in shells that aren't named, such as most elements' outer s, or in no orbital, as between the atoms. Most metals' empty p shells aren't projected on, so their neighbours' counts and shares take in part of that weight.", "The d shell of Y is wide enough to take in part of the neighbours' states, so its weight in the filled states and at the Fermi level can be too high.", "These states are calculated without spin–orbit coupling, which would split In 5p."], "values": {"filled_shells": {"Y 4d": {"electrons_per_atom": 2.1, "centre_eV": -2.59, "lower_mark_eV": -6.1, "upper_mark_eV": -0.4}, "Rh 4d": {"electrons_per_atom": 8.5, "centre_eV": -1.97, "lower_mark_eV": -3.2, "upper_mark_eV": -1.0}, "Ag 4d": {"electrons_per_atom": 9.7, "centre_eV": -5.5, "lower_mark_eV": -6.0, "upper_mark_eV": -4.7}, "In 5s": {"electrons_per_atom": 1.2, "centre_eV": -6.19, "lower_mark_eV": -7.5, "upper_mark_eV": -2.2}, "In 5p": {"electrons_per_atom": 2.4, "centre_eV": -2.69, "lower_mark_eV": -5.5, "upper_mark_eV": -0.4}}, "states_at_the_fermi_level_per_eV_per_atom": 0.56, "mean_states_per_eV_per_atom_in_ranges_from_the_fermi_level": {"−1.5 to 0 eV": 0.59, "−0.3 to 0 eV": 0.64, "0 to 0.3 eV": 0.53, "0 to 1.5 eV": 0.41}, "shares_at_the_fermi_level_percent": {"Rh 4d": 30, "Y 4d": 28, "In 5p": 26, "Ag 4d": 3, "In 5s": 2, "the rest": 10}, "states_at_the_fermi_level_per_eV_per_atom_of_its_element": {"Y 4d": 0.63, "Rh 4d": 0.68, "Ag 4d": 0.074, "In 5s": 0.051, "In 5p": 0.58}}, "structure": {"cell": {"a": 6.787}, "sites": [["Y", "4a", 0, 0, 0], ["Rh", "4c", 0.25, 0.25, 0.25], ["Ag", "4d", 0.75, 0.75, 0.75], ["In", "4b", 0.5, 0.5, 0.5]], "relaxed_in": "r²SCAN", "starting_structure": "a calculated one from the Alexandria database"}, "ground_state": {"method": "r²SCAN", "program": "our DFT code", "energy_above_hull_meV_per_atom": 111, "magnetic_order": "none"}, "notes_on_the_results": {"notes": ["Within 1.5 eV of the Fermi level the density of states, per eV and atom and averaged over about 0.1 eV, is highest (1.02) at the lower end of that range. Within 1.5 eV of the Fermi level it is lowest (0.18) at +1.35 eV."]}, "run_times": {"this_property": ["Our DFT code, r²SCAN single point with density of states (4 atoms, 9×9×9 k-mesh, 17×17×17 k-mesh for the density of states): 53 s on 4 vCPUs (Intel Xeon)."]}}